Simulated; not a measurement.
{"formula": "CaNi2P2", "space_group": "I4/mmm", "property": "a calculation that gave no result", "of": {"calculation": "a search for hops in a learned potential", "settings": {"ion": "Ca", "by": "interstitial"}}, "method": {"name": "a search for hops in a learned potential, for the crystal as relaxed in r²SCAN", "program": "UPET 0.3.1, and the DFT code"}, "structure": {"cell": {"a": 3.891, "c": 9.31}, "sites": [["Ca", "2a", 0, 0, 0], ["Ni", "4d", 0, 0.5, 0.25], ["P", "4e", 0, 0, 0.3751]], "relaxed_in": "r²SCAN", "starting_structure": "a calculated one from the Materials Project"}, "ground_state": {"method": "r²SCAN", "program": "dft", "energy_above_hull_meV_per_atom": 0, "magnetic_order": "none"}, "notes_on_the_results": {"notes": ["No barrier is given for interstitial Ca in all three directions, since parts of the hops' paths, joined where the Ca rests on the way, seem to cross the crystal in all three directions at about 0.94 eV in the learned potential's smaller cell, against 1.02 by whole hops, and the search didn't follow that up. So DFT had no sound path to calculate. The search ran in the learned potential PET-MAD, in a supercell of 45 atoms that repeats every 9.3 Å, with the crystal's lattice held. The interstitial and its saddles were then relaxed again in a cell of 270 atoms (16.2 Å), whose energies are given. The interstitial can rest in several forms. Form A is a pair of Ca atoms 2.40 Å apart that share one Ca site. Form B, which is 0.11 eV higher, is at (0.17, 0.50, 0.00), with 4 P at 2.44 to 2.78 Å, 2 Ni at 2.61 Å and 2 Ca at 2.53 Å. Form C, which is 0.12 eV lower, is at (0.50, 0.50, 0.26), with 1 P at 2.29 Å, 4 Ni at 2.49 Å and 1 Ca at 2.48 Å. Form D, which is 0.21 eV higher, is at (0.11, 0.50, 0.09), with 1 Ni at 2.34 Å, 3 P at 2.39 to 2.69 Å and 2 Ca at 2.57 Å. Energies are counted from the interstitial's lowest form. The interstitial's lowest hops are one from form A to form B, in which 2 atoms move together, by 1.18 and 1.17 Å, with its saddle at 0.25 eV; one from form B to form D, of 0.88 Å, at 0.33 eV; one from form A to form D, in which 2 atoms move, but not in step, by 1.77 and 1.18 Å, at 0.43 eV; one from form A to form A, in which 3 atoms move together, by 2.55, 1.21 and 1.18 Å, at 0.55 eV; one from form B to form D, of 1.38 Å, at 0.55 eV. Of 40 candidate hops, 31 were followed to a saddle, and 16 of those proved to be several hops in a row. The search dropped 9 of the 40 beforehand, for lying over about 5 eV halfway or for sliding to another resting place. As the potential relaxes them, without DFT, the hops that it followed to a saddle cross the crystal in all three directions at 1.09 eV, which is at best an upper limit. That figure doesn't count as a value. Every barrier, place, length and energy here, but the perfect crystal's, comes from structures that the learned potential relaxed and DFT didn't. The potential's own figures are also in doubt, since the interstitial's forms shift against each other by 0.41 eV between supercells of 45 and 270 atoms. Fixed settings of the search for hops, unless a run says otherwise: BFGS relaxes the defect's forms to 0.015 eV/Å or for 150 steps, whichever comes first. Each hop is first relaxed halfway along, in up to 5 of the roomiest ways past the atoms in between. Only hops that may bear on a barrier, and a few more, get a band, by one of those ways. Another way gets one only if its middle lies below that band's top, so a lower way can be missed. A band starts with 5 to 9 images between its ends, and has springs of 1 eV/Å² and the improved tangent. FIRE moves it to 0.3 eV/Å or for 25 steps, and then, with its top image climbing and looser limits for the others, to 0.04 eV/Å or for 80 steps. A band that passes a resting place is split there. A top image that hasn't settled is then moved on its own, by BFGS. A hop is given up if its ends relax to other places, if over 0.12 eV/Å is left on its top image, or if an atom jumps over 2.2 Å between images. In a larger cell BFGS relaxes each form and saddle to 0.01 eV/Å or for 110 steps, with a saddle kept from moving along its unstable mode, or along its band if none is found. It counts as lost there if its fastest atom's distance to one of its 4 nearest neighbours changes by over 0.3 Å. Any band still running 120 minutes into the search is stopped, and so is any relaxation at 180 minutes. Fixed settings of the denser bands in PET-MAD: up to 12 hops that still have no saddle, and may decide the easiest path or the barrier that was asked for, get such bands from two starts, and keep the lower. Those have 7 to 35 images between their ends, whatever number the run has set, and springs of 5 eV/Å². FIRE moves them whole for up to 250 steps, and only then do their top images climb, by BFGS. They are given up 220 minutes into the search, and in this potential the search's other two limits on time are 180 minutes longer than usual. Within one search, any second potential only recalculates the energies, with no atom moved, and its figures aren't given here."]}, "run_times": {"this_calculation": ["The learned potential PET-MAD, relaxations and nudged elastic bands for an interstitial's hops, then single points of the smaller cell in PET-OMat (46 atoms, at least 31 paths, minima and saddles relaxed again with 271 atoms): 2.5 h on 16 vCPUs (Intel Xeon)."]}}